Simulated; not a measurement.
{"formula": "EuCrTeO6", "space_group": "P-31c", "property": "lattice thermal conductivity", "of": {"temperature_K": 600}, "method": {"name": "the phonons' Boltzmann equation with three-phonon, four-phonon and isotope scattering but none by electrons or spins, and wave-like tunnelling between branches, on forces from r²SCAN", "program": "The DFT code, phono3py 4.13 and FourPhonon 1.3, with our own scripts for the force constants", "known_error": "In our test of r²SCAN near 300 K on 44 crystals that are bonded in three dimensions, it lay typically 13% above single crystals' measured values and 50% above polycrystals', and one in ten was off by a factor of 2. None of those was a metal or a magnet, or held hydrogen."}, "notes": ["The crystal is taken as perfectly ordered, and any mixing of its elements on one kind of site, as in a solid solution, would usually lower the conductivity, and greatly if their masses differ widely.", "The conductivity is a mean over directions, for the perfect lattice as it is at 0 K, whether or not that survives to this temperature.", "The force constants were fitted to the forces in 78 randomly displaced supercells, without the long-range forces of Born charges, which need a gap.", "The forces are those of the ferromagnetic state that was calculated, at 0 K. Heat that the spins carry is left out, and so is their scattering of phonons. That scattering would lower the lattice's part, above all where the spins are disordered.", "In r²SCAN the crystal has no gap, or one of under 0.1 eV. Heat that electrons carry, which is most of a good metal's, is left out, and so is their scattering of phonons. In our test, InAs, InSb and black phosphorus, whose calculated gaps are under 0.1 eV, came within 13% of their measured conductivities. Cu, TiC and θ-TaN came within 15% of the lattice's part in published calculations that have that scattering, but W was 4 times as high. Al was about 2 to 3.5 times as high as published even without it. TiN, HfN, TaC and NbC, which were checked for their high values, were 4 to 9 times as high as published lattice parts.", "The strongest bonds set the cubic forces' share, which says little of a loosely held atom.", "The carriers' medians are weighted by the heat that each mode carries, and that of the free path needn't be the product of the other two. These medians follow whichever modes still carry the heat, so more scattering can raise them.", "Branches are counted from the lowest at each wavevector.", "The phonons' mesh has 405 wavevectors, and a listed mode's share of the heat is that of all its equivalent wavevectors together. The modes nearest Γ also stand for the longer waves that the mesh misses, so their shares, and those of the lowest frequencies, depend on the mesh.", "Tunnelling between branches is in the conductivity, and is left out of the shares of the heat and of the medians.", "The heat capacity and the diffusivity too are the vibrations' alone.", "The supercells' electrons are smeared by 0.2 eV, which weakens any anomaly that comes from the Fermi surface.", "Wavevectors q are in the reciprocal axes of the conventional cell.", "The values leave out spin–orbit coupling.", "The remaining notes are on the crystal's structure and ground state.", "r²SCAN puts Eu's filled 4f levels too high, which narrows the gap of a compound of divalent Eu or closes it, and its volume can be 5% too small. It also binds trivalent Eu too weakly, by about 0.6 eV for each Eu atom beyond its usual error, in our test against measurement.", "Beside the open 4f shell of trivalent Ce, Eu or Yb, the gap in r²SCAN usually opens at the 4f levels, and was 4 to 8 times too narrow in our tests on five oxides.", "r²SCAN can choose the wrong magnetic order, or give one to a crystal that really has none."], "caution": "The crystal's structure or ground state is in some doubt; see the notes after the results.", "structure": {"cell": {"a": 5.128, "c": 10.121}, "sites": [["Eu", "2b", 0, 0, 0], ["Cr", "2c", "1/3", "2/3", 0.25], ["Te", "2d", "2/3", "1/3", 0.25], ["O", "12i", 0.0053, 0.3721, 0.6438]], "relaxed_in": "r²SCAN", "starting_structure": "a calculated one from the Materials Project"}, "values": {"conductivity_W_per_m_K": 4.2, "conductivity_by_axis_W_per_m_K": {"a": 4.6, "b": 4.6, "c": 3.5}, "isotopically_pure_conductivity_W_per_m_K": 4.2, "conductivity_in_100_nm_grains_W_per_m_K": 3.4, "conductivity_by_axis_within_one_100_nm_grain_W_per_m_K": {"a": 3.7, "b": 3.7, "c": 2.7}, "frequency_below_which_heat_is_carried_in_100_nm_grains_cm-1": {"50%": 80, "90%": 313}, "percent_of_heat_by_the_lowest_three_branches_in_100_nm_grains": 51, "lattice_thermal_diffusivity_mm2_per_s": 1.4, "isochoric_heat_capacity_MJ_per_m3_K": 2.98, "heat_carriers": {"median_free_path_nm": 15, "median_speed_km_per_s": 2.6, "median_lifetime_ps": 5.3, "percent_of_heat_capacity_that_carries_half_the_heat": 1.5}, "frequency_below_which_heat_is_carried_cm-1": {"50%": 68, "90%": 239}, "percent_of_heat_by_frequency_cm-1": {"0 to 50": 22, "50 to 100": 50, "100 to 150": 10, "150 to 200": 7, "200 to 250": 2, "250 to 300": 1, "300 to 350": 4, "over 350": 4}, "percent_of_heat_by_branch": {"1": 18, "2": 18, "3": 23, "4": 7, "5": 7, "6": 3, "7 to 54": 24}, "modes_that_carry_the_most_heat": [{"branch": 3, "at": "q = (1/9, 0, 0)", "equivalent_wavevectors": 6, "frequency_cm-1": 53, "speed_km_per_s": 6.1, "lifetime_ps": 15, "percent_of_heat": 7.1}, {"branch": 3, "at": "q = (1/9, 0, 1/5)", "equivalent_wavevectors": 12, "frequency_cm-1": 63, "speed_km_per_s": 5.7, "lifetime_ps": 8.6, "percent_of_heat": 5.9}, {"branch": 1, "at": "q = (1/9, 0, 1/5)", "equivalent_wavevectors": 12, "frequency_cm-1": 31, "speed_km_per_s": 3.0, "lifetime_ps": 22, "percent_of_heat": 4.3}, {"branch": 3, "at": "q = (0, 0, 1/5)", "equivalent_wavevectors": 2, "frequency_cm-1": 33, "speed_km_per_s": 5.0, "lifetime_ps": 38, "percent_of_heat": 3.4}, {"branch": 2, "at": "q = (1/9, 0, 1/5)", "equivalent_wavevectors": 12, "frequency_cm-1": 34, "speed_km_per_s": 3.3, "lifetime_ps": 14, "percent_of_heat": 3.3}, {"branch": 2, "at": "q = (1/9, 0, 0)", "equivalent_wavevectors": 6, "frequency_cm-1": 31, "speed_km_per_s": 3.6, "lifetime_ps": 13, "percent_of_heat": 2.3}, {"branch": 5, "at": "q = (1/9, 0, 2/5)", "equivalent_wavevectors": 12, "frequency_cm-1": 82, "speed_km_per_s": 4.8, "lifetime_ps": 4.7, "percent_of_heat": 1.9}, {"branch": 1, "at": "q = (1/9, 0, 0)", "equivalent_wavevectors": 6, "frequency_cm-1": 22, "speed_km_per_s": 2.4, "lifetime_ps": 20, "percent_of_heat": 1.6}], "heat_capacity_weighted_anharmonic_linewidth_percent_of_frequency": 2.2, "cubic_forces_at_classical_thermal_displacements_percent_of_harmonic": 20, "four_phonon_percent_of_heat_carrying_phonons_scattering": 7, "tunnelling_percent_of_conductivity": 8}, "ground_state": {"method": "r²SCAN", "program": "dft", "energy_above_hull_meV_per_atom": 0, "magnetic_order": "ferromagnetic", "kind_of_order_is_decided_in_this_method": false}, "notes_on_the_results": {"notes": ["The conductivity would be 8% higher without four-phonon scattering, and 1% higher in the relaxation-time approximation.", "Our own correction for the longest sound waves, which phono3py's mesh samples poorly, gives 11% of the conductivity.", "The grains' walls are taken to scatter every phonon. The conductivity in grains includes 0.34 W/(m K) of tunnelling, which was calculated again with the walls' scattering added to the modes' widths. The values by axis within one grain include tunnelling.", "Tunnelling isn't calculated again for the mean values without four-phonon scattering and with one isotope of each element, but is held at 0.34 W/(m K).", "By the fitted force constants, the lowest optical mode at Γ is 87 cm⁻¹, moving the atoms mostly perpendicular to c, with 47% of its kinetic energy on Te, 33% on O and 19% on Cr; and the lowest mode of the waves that double the cell, at M, is 49 cm⁻¹, moving the atoms mostly perpendicular to c, with 62% of its kinetic energy on Eu, 19% on Te and 13% on O. A mode can be low because its atoms are heavy, so these shares needn't show which atom is held most loosely.", "A separate calculation of its harmonic spectrum, by frozen waves, found no imaginary mode at its own wavevectors.", "The remaining notes are on the crystal's structure and ground state.", "Learned potentials relaxed some other structures of this formula and put them higher, and DFT didn't calculate them, so one may still be lower.", "Its Eu has a moment of about 6 μB, which marks it as trivalent, or nearly so. The real trivalent ion has no moment in its ground state, since its orbital moment, which is left out here, cancels its spin. r²SCAN also puts its one empty majority-spin 4f level at or just above the Fermi level, which closes any real gap or makes it far too narrow.", "The magnetic order is undecided, since the lowest states are too close to rank with confidence.", "A distortion to a lower symmetry strains the crystal by up to 0.3%, which is averaged out in the structure that is given."]}, "run_times": {"this_property": ["Drawing of randomly displaced supercells: 2 s on 4 vCPUs (AMD EPYC).", "r²SCAN single point, 82 runs (spin-polarised): from 67 s (54 atoms, 30 k-points) to 7.0 min (90 atoms, 36 k-points) on 16 vCPUs, summing to 4.0 h.", "phono3py and FourPhonon, phonon Boltzmann transport with three-phonon scattering and randomly sampled four-phonon processes, after a fit of force constants to given forces (18 atoms, 405 three-phonon q-points): 3.6 min on 16 vCPUs (AMD EPYC).", "Together these used 65 vCPU-hours."]}}